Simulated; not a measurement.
{"formula": "BaYFeO4", "space_group": "Pnma", "property": "a calculation that gave no result", "of": {"calculation": "magnetocrystalline anisotropy", "settings": {"functional": "r2SCAN", "self-consistent": false}}, "method": {"name": "magnetocrystalline anisotropy, for the crystal as relaxed in r²SCAN+U (U = 2.5 eV on Fe)", "program": "dft"}, "notes": ["The remaining notes are on the crystal's structure and ground state.", "In our tests on oxides, the gap in r²SCAN with a U missed measured ones by 0.5 eV on average, and was about as often too wide as too narrow.", "r²SCAN+U can choose the wrong magnetic order, or give one to a crystal that really has none."], "structure": {"cell": {"a": 13.164, "b": 5.701, "c": 10.267}, "sites": [["Ba", "4c", 0.0856, 0.25, 0.1042], ["Ba", "4c", 0.2881, 0.25, 0.8264], ["Y", "4c", 0.0854, 0.25, 0.4856], ["Y", "4c", 0.3569, 0.25, 0.1903], ["Fe", "4c", 0.0309, 0.25, 0.7842], ["Fe", "4c", 0.3101, 0.25, 0.477], ["O", "4c", 0.2094, 0.25, 0.3177], ["O", "4c", 0.4126, 0.25, 0.6162], ["O", "8d", 0.0065, 0.0097, 0.6403], ["O", "8d", 0.1112, 0.0012, 0.8686], ["O", "8d", 0.2179, 0.0092, 0.5577]], "relaxed_in": "r²SCAN+U (U = 2.5 eV on Fe)", "starting_structure": "a measured one from the Crystallography Open Database"}, "ground_state": {"method": "r²SCAN+U", "program": "dft", "energy_above_hull_meV_per_atom": 0, "magnetic_order": "ferrimagnetic"}, "notes_on_the_results": {"notes": ["The anisotropy is not settled, since the spins' response to spin–orbit coupling comes out unstable. An unstable response may be the method's fault, or the calculated collinear order may be no minimum."]}, "run_times": {"this_calculation": ["r²SCAN single point with force-theorem magnetic anisotropy, stopped by an error, 3 runs (56 atoms, 16 k-points, spin-polarised): 3.5 to 8.2 min each on 16 vCPUs (AMD EPYC), summing to 18 min."]}}